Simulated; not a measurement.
{"formula": "K3Sm(PO4)2", "space_group": "P2_1/m", "property": "band gap", "method": {"name": "HSE06, without phonons or spin–orbit coupling", "program": "our DFT code"}, "notes": ["HSE06's band edges were sought on its k-mesh, at points where the ground state's bands lie at or near their edges, and where its own levels pointed to a narrower gap. So a place that symmetry doesn't fix is usually taken from those bands, and is only rough.", "Real 4f levels can lie within the gap, and absorb light below it.", "Coordinates of k are in the reciprocal axes of the conventional cell.", "The remaining notes are on the crystal's structure and ground state.", "Sm is calculated as trivalent, with its 4f electrons held in the core, so their moment and levels are left out. Its PAW file is pslibrary's, regenerated with an added f projector that was set by agreement with VASP.", "Sm's empty 4f level may really lie below the conduction band, and narrow the gap."], "values": {"band_gap_eV": 6.84, "gap_type": "indirect", "valence_top_at": "near k = (0, 0.43, 0.5)", "conduction_bottom_at": "Γ", "least_direct_gap_eV": 6.89, "least_direct_gap_at": "Γ"}, "structure": {"cell": {"a": 7.409, "b": 5.638, "c": 9.476, "beta": 90.78}, "sites": [["K", "2e", 0.0069, 0.25, 0.1901], ["K", "2e", 0.2993, 0.25, 0.9176], ["K", "2e", 0.8639, 0.25, 0.5923], ["Sm", "2e", 0.5065, 0.25, 0.2914], ["P", "2e", 0.308, 0.25, 0.5738], ["P", "2e", 0.7333, 0.25, 0.9128], ["O", "2e", 0.2175, 0.25, 0.4254], ["O", "2e", 0.5132, 0.25, 0.5496], ["O", "2e", 0.6762, 0.25, 0.0692], ["O", "2e", 0.9381, 0.25, 0.8991], ["O", "4f", 0.2524, 0.0264, 0.6568], ["O", "4f", 0.3461, 0.5269, 0.1611]], "relaxed_in": "r²SCAN", "starting_structure": "a calculated one from the Materials Project"}, "ground_state": {"method": "r²SCAN", "program": "our DFT code", "energy_above_hull_meV_per_atom": 0, "band_gap_eV": 5.75, "magnetic_order_without_4f_moments": "none"}, "notes_on_the_results": {"on_the_method": {"known_error": "In our tests on 19 crystals other than halides to which it gave over 6 eV, HSE06 missed the measured gap, mostly an edge of absorption, by 0.65 eV on average, and was usually too narrow."}}, "run_times": {"this_property": ["Our DFT code, HSE06 single point with band energies (28 atoms, 18 k-points, bands at 7 k-points): 3.8 min on 16 vCPUs (AMD EPYC)."]}}